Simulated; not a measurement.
{"material": "amorphous Si₉₅Zr₅ oxide", "nominal_atomic_percent": {"O": 66.67, "Si": 31.67, "Zr": 1.67}, "how_its_cells_were_made": "The learned potential PET-MAD-S 1.6 cooled 6 melts of about 99 atoms (starting temperature 4400 to 4500 K) at 96 to 99 K/ps, with its pressure corrected to DFT's, to 45% of their starting temperature, and then to 300 K in a few ps. VASP, in r²SCAN+rVV10 without spin, then relaxed each glass's atoms and volume at 0 K. Springs kept the hot anions from pairing. So fast a quench leaves more disorder than a real glass has, and the composition may really crystallise or unmix.", "cell": "Number 6 of 6. One cell's values scatter about the glass's.", "atoms_in_the_cell": {"O": 66, "Si": 31, "Zr": 2}, "structure": {"method": "A learned potential's quench, last relaxed in r²SCAN+rVV10 by our DFT code.", "cubic_cell_side_angstrom": 11.424, "positions_angstrom": {"O": [[7.35, 0.66, 8.94], [2.47, 8.27, 0.7], [1.91, 0.86, 7.73], [0.58, 2.11, 9.58], [9.43, 10.55, 9.57], [2.49, 10.22, 3.32], [9.67, 0.59, 7.57], [3.27, 9.72, 10.03], [1.43, 9.66, 5.74], [10.83, 4.11, 10.69], [8.44, 4.11, 3.95], [5.21, 0.04, 10.37], [10.96, 8.54, 10.1], [7.81, 1.55, 3.69], [1.59, 7.73, 7.53], [7.21, 9.2, 11.03], [1.41, 5.36, 5.21], [2.59, 5.28, 7.75], [9.28, 6.39, 10.73], [8.29, 6.71, 4.39], [7.54, 0.55, 0.11], [3.58, 7.17, 4.56], [4.1, 9.68, 5.3], [3.98, 4.25, 5.76], [5.05, 6.03, 7.52], [0.05, 1.07, 5.79], [8.79, 5.7, 1.97], [10.23, 0.86, 2.87], [7.46, 6.37, 6.88], [9.44, 8.08, 0.93], [2.72, 0.83, 10.23], [0.59, 10.87, 9.47], [9.46, 1.88, 9.86], [6.94, 6.77, 0.43], [4.98, 3.4, 3.43], [6.1, 2.51, 10.32], [3.56, 3.17, 1.18], [1.22, 0.46, 1.79], [6.02, 5.53, 4.74], [10.95, 9.32, 7.58], [1.84, 2.91, 6.12], [6.62, 7.4, 9.22], [8.21, 10.56, 2.62], [2.46, 3.53, 3.61], [0.59, 5.86, 9.2], [6.74, 4.79, 9.07], [3.52, 1.21, 2.87], [3.55, 10.93, 0.94], [2.84, 7.11, 9.7], [3.61, 5.75, 1.52], [6.13, 8.05, 5.24], [4.62, 4.65, 10.7], [4.83, 7.95, 11.1], [2.6, 0.49, 5.31], [10.42, 10.8, 0.72], [0.22, 6.49, 0.25], [10.61, 5.6, 3.9], [9.26, 11.28, 5.04], [1.22, 7.14, 3.21], [4.59, 3.55, 8.31], [11.34, 7.53, 5.55], [2.0, 4.61, 11.11], [10.94, 1.97, 0.62], [4.76, 8.55, 2.9], [6.55, 3.1, 5.48], [9.13, 2.39, 5.8]], "Si": [[4.05, 4.79, 7.42], [0.46, 6.47, 4.43], [2.69, 11.4, 2.21], [5.54, 3.84, 9.65], [9.05, 5.54, 3.56], [1.58, 1.31, 6.24], [3.29, 8.26, 10.76], [3.63, 2.8, 2.73], [7.99, 2.78, 4.73], [10.47, 7.46, 11.16], [11.07, 0.62, 1.5], [3.7, 11.09, 10.76], [4.69, 8.34, 4.52], [1.9, 6.54, 8.54], [8.95, 0.61, 8.99], [8.49, 6.65, 0.72], [0.57, 5.22, 10.7], [1.45, 0.8, 9.26], [5.45, 4.06, 4.8], [0.59, 8.57, 6.58], [6.99, 6.7, 5.34], [6.53, 0.94, 10.33], [2.67, 10.33, 4.95], [10.84, 9.83, 9.13], [10.79, 2.51, 10.55], [6.54, 6.17, 8.2], [8.85, 0.29, 3.52], [6.38, 7.86, 10.76], [2.29, 4.05, 5.12], [9.9, 0.97, 6.04], [3.45, 4.61, 0.42]], "Zr": [[8.48, 10.3, 0.67], [3.08, 7.44, 2.46]]}}, "density": {"method": "The volume that VASP's r²SCAN+rVV10 gave after the learned potential's quench.", "known_error": "It was 4% from the measured density (root mean square) in 45 oxide glasses and dense films.", "g_per_cm3": 2.35}, "thermal_conductivity": {"method": "Calculated by the harmonic theory of Allen and Feldman, in r²SCAN+rVV10 without spin, by our plane-wave PAW DFT code. That relaxed the cell's atoms again at its volume, to 0.003 eV/Å, and found its force constants by perturbation theory, at 500 eV and Γ. They were interpolated to 4×4×4 wavevectors, with the long-ranged forces of the Born charges. A mode's diffusivity sums its couplings to the others by the heat flux, and we gave that sum's delta function a Gaussian's standard deviation of 1.5 meV, which is four spacings of the lower half of the modes. The modes have Bose–Einstein statistics, and the structure is frozen at every temperature. Anharmonicity, the long free paths of sound waves, any electrons' heat and a film's interfaces are left out.", "known_error": "It usually reads low, and it failed its check on films. For about 55 bulk oxide glasses at room temperature, it gave a median 0.8 of the measured value, and 0.65 to 1.1 for eight in ten. About a quarter of those were measured as diffusivities, which we multiplied by our own heat capacities. For 19 oxide and nitride films the median was 0.8 too, but that range was 0.5 to 1.6, and it predicted the changes between one laboratory's films no better than assuming none. In–Zn and In–Ga–Zn oxides read 0.45 to 0.75, and no oxide of Hf or Zr could be checked. Other temperatures are nearly unchecked, and the cold values can be much lower still, as Si₃N₄'s was at 100 K.", "at_300_k_w_per_m_k": 0.869, "along_x_y_and_z_at_300_k_w_per_m_k": [0.852, 0.812, 0.942], "by_temperature_w_per_m_k": {"100 K": 0.44, "150 K": 0.606, "200 K": 0.722, "250 K": 0.805, "300 K": 0.869, "400 K": 0.957, "500 K": 1.01, "600 K": 1.05}}, "dielectric_response": {"method": "Perturbation theory in r²SCAN+rVV10 by our DFT code, on a shifted 2×2×2 mesh, with the ions' part from the harmonic modes at Γ. One soft mode can dominate that part in a cell.", "known_error": "These weren't themselves checked against measurements. In 356 oxide cells both constants were a median 2% above those of a method in VASP, whose static constant erred by about 25% against measured oxides. That one was 1.6 to 1.8 times too high for five of nine films with much La or Zr, and only 0.4 to 0.6 of the four highest measured constants, those of Nb₂O₅, SrTa₂O₆, LaLuO₃ and a bismuth borate.", "electronic_dielectric_constant": 2.22, "static_dielectric_constant": 4.15, "mean_born_charges_e": {"O": -1.64, "Si": 3.23, "Zr": 4.11}}, "run_times": ["r²SCAN+rVV10 relaxation, perturbation theory with a field and Allen–Feldman sums in our DFT code (99 atoms): 405 s on 16 vCPUs (AMD EPYC)."]}